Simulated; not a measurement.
{"formula": "Sm3IrO7", "space_group": "Pm", "property": "magnetic ground state among collinear orders", "method": {"name": "r²SCAN", "program": "our DFT code", "known_error": "On insulators without a U in our tests, it told rightly whether a magnet has a net moment or is an antiferromagnet in 124 of 135, missed measured ordered moments by 0.4 μB on average, and gave an order to 9 of 22 that really have none. Its competing phases and elements may have used one too. Put on one zero, their energies agreed within 0.13 meV per atom in nine of ten, but about one magnetic run in fifty ended in another state."}, "notes": ["The moments are spins alone, and a site's is that within a sphere whose radius is about 0.4 of its atom's shortest bond. That holds only a third to three quarters of a 4d or 5d ion's spin.", "A label such as O7 counts that element's sites, in the structure's order.", "The values with spin–orbit coupling rest on a further run, with no atom moved and the spins started along c. All the others leave it out. That run, and the one without it on the same k-points, are VASP's in r²SCAN, since our DFT code can't add it with our PAW files that hold 4f electrons in the core. VASP's hold them there too.", "The crystal's structure is within 0.1 Å of space group Amm2.", "Sm is calculated as trivalent, with its 4f electrons held in the core, so their moment and levels are left out. Its PAW file is pslibrary's, regenerated with an added f projector that was set by agreement with VASP.", "Sm's empty 4f level may really lie below the conduction band, and narrow the gap.", "The ground state's values with spin–orbit coupling are our DFT code's without it, plus the changes that VASP finds in r²SCAN, since our DFT code can't add it with our PAW files that hold 4f electrons in the core.", "The magnetic orders were compared without spin–orbit coupling, which is strong on Ir, and can change which is lowest."], "caution": "Some of these results are doubtful; see the notes after them.", "values": {"magnetic_order_without_4f_moments": "antiferromagnetic", "kind_of_order_is_decided_in_this_method": true, "net_moment_without_4f_moments_μB_per_formula_unit": 0.0, "site_moments_without_4f_moments_μB": {"Ir": [0.8, -0.8], "O7": [0.12, -0.12], "O10": [0.06, -0.06], "O9": [0.12, -0.12], "O8": [0.22, -0.22]}, "with_spin_orbit": {"sizes_of_spin_moments_without_4f_moments_μB": {"Ir": 0.7, "O": {"from": 0.0, "to": 0.2}}, "net_spin_moment_without_4f_moments_μB_per_formula_unit": 0.07}, "without_it_on_the_same_k_points": {"sizes_of_spin_moments_without_4f_moments_μB": {"Ir": 0.81, "O": {"from": 0.0, "to": 0.22}}, "net_spin_moment_without_4f_moments_μB_per_formula_unit": 0.0}, "list_of_orders_from_another_structure_or_filling": [{"order": "spins opposed in all of the Ir–Ir pairs at 3.72 Å and half at 6.53 Å", "energy_meV_per_magnetic_atom": -17.5}, {"order": "spins opposed in all of the Ir–Ir pairs at 3.72 Å and all at 6.53 Å", "energy_meV_per_magnetic_atom": -15.7}, {"order": "the ground state's order (spins opposed in all of the Ir–Ir pairs at 3.72 Å and none at 6.53 Å)", "energy_meV_per_magnetic_atom": -13.6}, {"order": "spins opposed in half of the Ir–Ir pairs at 3.72 Å and half at 6.53 Å", "energy_meV_per_magnetic_atom": -12.0}, {"order": "parallel spins", "energy_meV_per_magnetic_atom": 0}]}, "structure": {"cell": {"a": 6.514, "b": 7.409, "c": 6.598, "beta": 110.17}, "sites": [["Sm", "1a", 0, 0, 0], ["Sm", "1a", 0.4374, 0, 0.5607], ["Sm", "1b", 0.0452, 0.5, 0.1458], ["Sm", "1b", 0.5935, 0.5, 0.6074], ["Sm", "2c", 0.5547, 0.2471, 0.1165], ["Ir", "2c", 0.0136, 0.2517, 0.5728], ["O", "1a", 0.1055, 0, 0.6699], ["O", "1a", 0.3648, 0, 0.1954], ["O", "1a", 0.6261, 0, 0.9198], ["O", "1b", 0.4145, 0.5, 0.239], ["O", "1b", 0.6681, 0.5, 0.9675], ["O", "1b", 0.9176, 0.5, 0.4743], ["O", "2c", 0.0591, 0.291, 0.8787], ["O", "2c", 0.3123, 0.2933, 0.6073], ["O", "2c", 0.7005, 0.2108, 0.5148], ["O", "2c", 0.9462, 0.2124, 0.2545]], "relaxed_in": "r²SCAN", "starting_structure": "a calculated one from the Materials Project"}, "ground_state": {"method": "r²SCAN", "program": "our DFT code", "energy_above_hull_meV_per_atom": 2}, "notes_on_the_results": {"notes": ["By their coarse meshes of k-points, the list's energies can be several meV off.", "The runs in the list of orders had another structure, spin state or filling of the orbitals than the ground state, so their energies don't measure the coupling of its spins.", "With no atom moved, an order that alternates from cell to cell lies 2.2 meV per Ir lower than the order that the search found.", "The crystal's relaxation began in space group Cmcm with 22 atoms in the primitive cell, and didn't keep that symmetry.", "Spins are opposed in all of the Ir–Ir pairs at 3.68 Å and in all at 3.73 Å. The spins form alternating (010) layers, 3.7 Å apart.", "This is the lowest state found from ten collinear starts. The list's distances and energies, per Ir, are from rougher runs with fewer k-points, on the structure to which parallel spins first relaxed. With the two compared states relaxed and with the full k-points, this state lies 11.1 meV per Ir below parallel spins. The order that is lowest in the list ends 33 meV per Ir above this one. It seems to lack the change of structure that this one has. So that difference may be no coupling of the spins, and the pattern of the opposed spins is in doubt. The list leaves out further states, from −10.3 up. In the list, the states at −12.0 and 0 are metals.", "Parallel spins gain 42 meV per Ir by a distortion that changes the crystal's symmetry, to which an opposed order led, and the comparison allows for that.", "The ground state's band edges weren't searched for again with spin–orbit coupling, so its gap with that may be too wide.", "Without a U, the gap in r²SCAN of a compound with moments on an open d shell can be several times too narrow.", "By the formula's charges, its Ir has four 5d electrons, and in an octahedron spin–orbit coupling usually leaves such an ion with no moment (J = 0). So the real crystal may well have no moments on Ir, and no order of them. In our tests K₂OsBr₆ and Ba₂YIrO₆ kept their moments even with the coupling, though both are really non-magnetic (Warzanowski et al., doi:10.1103/PhysRevB.108.125120, 2023; and Hammerath et al., arXiv:1707.06027, 2017)."]}}